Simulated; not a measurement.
{"formula": "NbSn2", "space_group": "P6_222", "property": "electric field gradients and quadrupole couplings", "method": {"name": "r²SCAN", "program": "dft", "known_error": "In our tests on 74 crystals, 83 quadrupole couplings of various elements lay typically 10% from the measured ones, and within 25% four times in five, though small ones can be far off."}, "notes": ["The gradients are for atoms at rest. Vzz is the tensor's principal value of largest size. A coupling is the size of eQVzz/h, for the isotope's tabulated quadrupole moment Q (Stone, IAEA, INDC(NDS)-0833, 2021).", "Spin–orbit coupling is left out, which can move the gradients at and beside Sn. In our tests it moved some heavy elements' by next to nothing, and Bi's in Bi₂Se₃ by over half."], "caution": "Some of these results are doubtful; see the notes after them.", "values": {"sites": {"Nb": {"Vzz_1e21_V_per_m2": -2.04, "asymmetry": 0.26, "Vzz_axis": "at right angles to c", "isotope": "93Nb", "quadrupole_coupling_size_MHz": 15.8, "highest_NQR_line_MHz": 2.62}, "Sn": {"Vzz_1e21_V_per_m2": -11.1, "asymmetry": 0.69}}}, "structure": {"cell": {"a": 5.377, "c": 7.442}, "sites": [["Nb", "3c", 0.5, 0, 0], ["Sn", "6i", 0.1673, 0.3346, 0]], "relaxed_in": "r²SCAN", "starting_structure": "a calculated one from the Alexandria database"}, "ground_state": {"method": "r²SCAN", "program": "dft", "energy_above_hull_meV_per_atom": 34, "magnetic_order": "none"}, "notes_on_the_results": {"notes": ["By Löwdin's projections, Nb's d orbitals hold 4.56 electrons, and dxy + dx²−y² − (dxz + dyz)/2 − dz² is −0.11, with z along the axis of Vzz. These counts move charge from anions to cations, so they compare only between sites with like neighbours, and to about 0.03 electron. A positive imbalance makes Vzz more positive, but uneven p orbitals, which aren't counted, often outweigh it.", "At Sn, a coarser mesh of k-points may change the gradient by up to a quarter, or by 0.04 × 10²¹ V/m² where it is small.", "The remaining notes are on the crystal's structure and ground state.", "The crystal lies 34 meV per atom above another structure of this formula, a measured one (COD 1528219) in space group Fddd."]}, "run_times": {"this_property": ["r²SCAN single point with electric field gradients (9 atoms, 2,475 k-points): 9 s on 16 vCPUs (AMD EPYC).", "r²SCAN single point with electric field gradients (9 atoms, 1,296 k-points): 59 s on 4 vCPUs (Intel Xeon).", "r²SCAN single point (9 atoms, 567 k-points): 54 s on 4 vCPUs (Intel Xeon).", "Together these used 9.9 vCPU-minutes."]}}